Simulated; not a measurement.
{"formula": "YAu11Ga", "space_group": "C2/m", "property": "optical response and colour of a metal", "method": {"name": "r²SCAN", "program": "dft", "known_error": "In our tests on 21 metals, its reflectance near 633 nm missed the measured one by 4 percentage points in the median, but by 19 to 28 in copper, TiN and AuAl₂, and in an earlier test by 38 in VN."}, "notes": ["The spectrum is that of independent particles, without local fields or spin–orbit coupling. The free electrons' damping isn't calculated, but taken as 0.1 eV. The transitions between bands are smeared by 0.1 eV, and their lifetimes, which would smooth peaks and dips, are left out.", "A reflectance is a flat surface's at normal incidence, and the colour is that of its mirror reflection in daylight. They and ε are means over polarisations. The film is free-standing and has that mean ε, and the sunlight is AM1.5G. The sphere is far smaller than the wavelength, and a value for a range is a mean over photon energy.", "r²SCAN puts the filled d bands of Au too high, so any transitions from them begin too low, in a true metal by some tenths of an eV.", "The lowest plasmon is taken as the first energy at which ε₁ rises through zero with an ε₂ under 2, or under 5 if that zero is sharp."], "values": {"unscreened_plasma_energy_of_free_electrons_eV": 4.99, "least_unscreened_plasma_energy_over_polarisations_eV": 4.27, "polarisation_of_plasmon_and_onset": "in the direction in which the crystal conducts best", "lowest_plasmon_eV": null, "interband_onset_eV": null, "reflectance_percent": {"450 nm": 50, "550 nm": 63, "633 nm": 69, "650 nm": 70}, "permittivity_at_633_nm": {"ε1": -12, "ε2": 13}, "interband_ε2": {"0.5 eV": 117, "0.75 eV": 59, "1 eV": 42, "1.25 eV": 31, "1.5 eV": 22, "2 eV": 13, "3 eV": 9.3, "5 eV": 5.1}, "plasmonic_quality_−ε1/ε2_at_633_nm": 0.89, "colour_CIELAB": {"L*": 83, "a*": 2, "b*": 12, "C*": 12}, "sunlight_absorbed_by_an_opaque_piece_percent": 30, "daylight_through_a_10_nm_film_percent": 34, "width_of_hyperbolic_range_eV": 0.0, "absorption_of_a_small_sphere_in_water_um2_per_um3": {"400 to 700 nm": 23, "700 to 1350 nm": 3.5}, "mean_interband_ε2_from_800_to_2500_nm": 47}, "structure": {"cell": {"a": 5.445, "b": 13.612, "c": 6.939, "beta": 108.8}, "sites": [["Y", "2a", 0, 0, 0], ["Au", "2c", 0, 0, 0.5], ["Au", "4e", 0.25, 0.25, 0], ["Au", "8j", 0.0722, 0.3969, 0.2151], ["Au", "8j", 0.1462, 0.1724, 0.3493], ["Ga", "2d", 0, 0.5, 0.5]], "relaxed_in": "r²SCAN", "starting_structure": "a calculated one from the Alexandria database"}, "ground_state": {"method": "r²SCAN", "program": "dft", "energy_above_hull_meV_per_atom": 59, "magnetic_order": "none"}, "notes_on_the_results": {"notes": ["The free electrons' plasma energy is 4.99 eV (5.7 at 21° from c, 4.9 along b and 4.3 at 40° from a). The plasmon is given for light polarised in the direction in which the crystal conducts best. That polarisation's ε₁ first rises through zero at 5.93 eV, but with an ε₂ of 3.8 that is too damped to count as a plasmon. With such a loss a zero counts only if its width is under a fifth of its energy, and this one's width is more than that energy. That polarisation has no plasmon up to 22 eV.", "For light polarised in the direction in which the crystal conducts best, the ε₂ of the transitions between bands is already over 1 at 0.3 eV, the lowest energy that is looked at, so no onset is given.", "At 633 nm, depending on the polarisation, the reflectance runs from 68 to 71%, a contrast of 3 points.", "The absorption of a small sphere of it in water has no strong, clear peak between 0.5 and 5 eV, but rises to 91 μm² per μm³ by 5 eV. The sphere's plasmon needs ε₁ near −3.5 and a small ε₂.", "From 5.83 eV to 6.16 eV, ε₁ is negative for one polarisation and positive for another. But to count as hyperbolic it has to be larger in size than ε₂ in both, and no such range is 0.05 eV wide. Within that stretch it comes nearest at 6.08 eV, where ε is −0.18 + 3.4i perpendicular to the bc plane and 0.20 + 3.7i along c."]}, "run_times": {"this_property": ["r²SCAN single point with independent-particle optics (13 atoms, 240 k-points, 194 bands, k·p interpolation between the k-points): 77 s on 16 vCPUs (Intel Xeon)."]}}